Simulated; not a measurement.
{"formula": "Sc6IrIn5", "space_group": "Immm", "property": "orbital make-up of the electronic states", "method": {"name": "r²SCAN, with Löwdin's projections of the states", "program": "our DFT code", "known_error": "In our tests on 61 crystals, our DFT code and VASP agreed within 0.05 eV on a centre and 1 point on a share nine times in ten, but another choice of orbitals often changes a share by 10 to 60% of itself, and typically moves a centre by 0.1 eV, or by 0.3 for an early metal's d and 0.7 for a metal's p."}, "notes": ["Our DFT code projects the states on free atoms' orbitals, made orthogonal by Löwdin's method, and our own script averages over energy, so counts and shares are approximate.", "A shell's centre is the mean energy of the middle 80% of its filled states, over all its element's atoms, and its marks are the means around their 10% and 90% points. Its count includes its share of the bonds, so a formally empty shell has one too.", "Energies are from the Fermi level, and states are counted down to −12 eV, or −17 for Sc 3d, In 5s and In 5p. A shell may have gaps between its marks, so its centre is a mean and needn't be a level. Weight in a distant band can pull a mark far out, and the centre too.", "Densities of states are of both spins, and are converged to about 5%, except beside narrow peaks and in dips. Those at the Fermi level are averaged over about 0.1 eV, so beside a steep edge they take in its tail.", "The rest of the states lies in shells that aren't named, such as most elements' outer s, or in no orbital, as between the atoms. Most metals' empty p shells aren't projected on, so their neighbours' counts and shares take in part of that weight.", "The d shell of Sc is wide enough to take in part of the neighbours' states, so its weight in the filled states and at the Fermi level can be too high.", "These states are calculated without spin–orbit coupling, which would split In 5p and Ir 5d."], "values": {"filled_shells": {"Sc 3d": {"electrons_per_atom": 1.9, "centre_eV": -1.82, "lower_mark_eV": -4.8, "upper_mark_eV": -0.3}, "Ir 5d": {"electrons_per_atom": 8.0, "centre_eV": -2.92, "lower_mark_eV": -3.6, "upper_mark_eV": -1.8}, "In 5s": {"electrons_per_atom": 1.1, "centre_eV": -6.05, "lower_mark_eV": -8.2, "upper_mark_eV": -2.7}, "In 5p": {"electrons_per_atom": 2.5, "centre_eV": -2.64, "lower_mark_eV": -6.2, "upper_mark_eV": -0.7}}, "states_at_the_fermi_level_per_eV_per_atom": 0.64, "mean_states_per_eV_per_atom_in_ranges_from_the_fermi_level": {"−1.5 to 0 eV": 0.56, "−0.3 to 0 eV": 0.55, "0 to 0.3 eV": 0.6, "0 to 1.5 eV": 0.89}, "shares_at_the_fermi_level_percent": {"Sc 3d": 71, "In 5p": 17, "Ir 5d": 3, "In 5s": 1, "the rest": 7}, "states_at_the_fermi_level_per_eV_per_atom_of_its_element": {"Sc 3d": 0.92, "Ir 5d": 0.25, "In 5s": 0.021, "In 5p": 0.26}}, "structure": {"cell": {"a": 4.523, "b": 8.271, "c": 13.646}, "sites": [["Sc", "4g", 0, 0.2057, 0], ["Sc", "8l", 0, 0.2679, 0.3404], ["Ir", "2b", 0, 0.5, 0.5], ["In", "2c", 0.5, 0.5, 0], ["In", "4i", 0, 0, 0.1837], ["In", "4j", 0.5, 0, 0.346]], "relaxed_in": "r²SCAN", "starting_structure": "a calculated one from the Alexandria database"}, "ground_state": {"method": "r²SCAN", "program": "our DFT code", "energy_above_hull_meV_per_atom": 47, "magnetic_order": "none"}, "notes_on_the_results": {"notes": ["Within 1.5 eV of the Fermi level the density of states, per eV and atom and averaged over about 0.1 eV, is highest (1.21) at +0.65 eV. Within 1.5 eV of the Fermi level it is lowest (0.49) at −0.95 eV."]}, "run_times": {"this_property": ["Our DFT code, r²SCAN single point with density of states, 2 runs (12 atoms, 15×15×15 k-mesh for the density of states, spin-polarised): 4.6 min (8×8×8 k-mesh) and 8.3 min (13×13×13 k-mesh) on 16 vCPUs (Intel Xeon)."]}}